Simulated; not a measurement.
{"material": "amorphous Si₅₈Ge₃₀Zr₁₂ oxide", "nominal_atomic_percent": {"Ge": 10.0, "O": 66.67, "Si": 19.33, "Zr": 4.0}, "how_its_cells_were_made": "The learned potential PET-MAD-S 1.6 cooled 6 melts of about 100 atoms (starting temperature 3900 to 4300 K) at 86 to 94 K/ps, with its pressure corrected to DFT's, to 45% of their starting temperature, and then to 300 K in a few ps. VASP, in r²SCAN+rVV10 without spin, then relaxed each glass's atoms and volume at 0 K. Springs kept the hot anions from pairing. So fast a quench leaves more disorder than a real glass has, and the composition may really crystallise or unmix.", "cells": 6, "density": {"method": "The volume that VASP's r²SCAN+rVV10 gave after the learned potential's quench.", "known_error": "It was 4% from the measured density (root mean square) in 45 oxide glasses and dense films.", "caution": "Some of these results are doubtful; see the notes after them.", "g_per_cm3": 2.98, "notes_on_the_results": {"caution": ["In cell 2, 9.6% of the volume lies over 2.2 Å from any atom, where another cell of this glass has 3%. Such holes can put the density, the conductivity and the dielectric constants far under a dense film's."]}}, "thermal_conductivity": {"method": "Calculated by the harmonic theory of Allen and Feldman, in r²SCAN+rVV10 without spin, by our plane-wave PAW DFT code. That relaxed each cell's atoms again at its volume, to 0.003 eV/Å, and found its force constants by perturbation theory, at 500 eV and Γ. They were interpolated to 4×4×4 wavevectors, with the long-ranged forces of the Born charges. A mode's diffusivity sums its couplings to the others by the heat flux, and we gave that sum's delta function a Gaussian's standard deviation of 1.3 to 1.4 meV, which is four spacings of the lower half of the modes. The modes have Bose–Einstein statistics, and the structure is frozen at every temperature. Anharmonicity, the long free paths of sound waves, any electrons' heat and a film's interfaces are left out.", "known_error": "It usually reads low, and it failed its check on films. For about 55 bulk oxide glasses at room temperature, it gave a median 0.8 of the measured value, and 0.65 to 1.1 for eight in ten. About a quarter of those were measured as diffusivities, which we multiplied by our own heat capacities. For 19 oxide and nitride films the median was 0.8 too, but that range was 0.5 to 1.6, and it predicted the changes between one laboratory's films no better than assuming none. In–Zn and In–Ga–Zn oxides read 0.45 to 0.75, and no oxide of Hf or Zr could be checked. Other temperatures are nearly unchecked, and the cold values can be much lower still, as Si₃N₄'s was at 100 K.", "numerical_tests": "In tests on three to fourteen oxide cells each, other k-points, a higher cutoff or HSE06 moved the value at 300 K by under 2%. Twice the atoms moved Al₂O₃'s by 2%, and SiO₂'s by −1 ± 8%. VASP's force constants, with our own sum, agreed within 3% in two cells.", "cautions": ["Some of these results are doubtful; see the notes after them."], "at_300_k_w_per_m_k": 0.678, "its_standard_error_over_the_cells": 0.02, "by_cell_at_300_k_w_per_m_k": {"1": 0.689, "2": 0.601, "3": 0.725, "4": 0.621, "5": 0.738, "6": 0.696}, "thermal_diffusivity_at_300_k_mm2_per_s": 0.383, "by_temperature_w_per_m_k": {"100 K": 0.395, "150 K": 0.512, "200 K": 0.587, "250 K": 0.639, "300 K": 0.678, "400 K": 0.732, "500 K": 0.767, "600 K": 0.789}, "notes_on_the_results": {"cautions": ["In cells 2 and 5, some interpolated modes away from Γ are imaginary, and are left out."]}}, "minimum_thermal_conductivity": {"method": "Cahill and Pohl's formula, for comparison, with the speeds of sound from Voigt's averages of VASP's r²SCAN+rVV10 elastic constants. For those a learned potential proposed how the ions follow a strain.", "known_error": "For about 75 oxides and nitrides, the value at 300 K was a median 1.0 times the measured one, and 0.7 to 1.6 for eight in ten. Such cells' Young's moduli average about a fifth under the measured ones, so the speeds are probably a tenth low.", "longitudinal_and_transverse_speeds_km_per_s": [4.78, 2.77], "at_300_k_w_per_m_k": 0.85, "at_high_temperature_w_per_m_k": 0.94}, "thermodynamics": {"method": "Our harmonic sums over the same r²SCAN+rVV10 modes of our DFT code, at constant volume.", "known_error": "They weren't checked against measurements. They leave out anharmonicity, expansion, the glass transition and the configurational entropy.", "heat_capacity_j_per_g_k": {"100 K": 0.237, "150 K": 0.355, "200 K": 0.451, "250 K": 0.529, "300 K": 0.593, "400 K": 0.689, "500 K": 0.752, "600 K": 0.795}, "vibrational_entropy_at_300_k_j_per_k_and_mole_of_atoms": 16.6, "zero_point_energy_mev_per_atom": 92.5}, "vibrations": {"method": "Our sums over the same harmonic r²SCAN+rVV10 modes and Allen–Feldman diffusivities of our DFT code, with the cells pooled. A participation ratio is 1 where all atoms share a mode's energy equally.", "known_error": "They weren't checked against measurements. In four cells of various glasses, VASP's wavenumbers agreed within about 5 cm⁻¹ (root mean square). So small a cell describes the lowest band poorly, and overstates a localised mode's participation ratio.", "columns": ["per cent of the modes", "their mean diffusivity in mm²/s", "per cent of the conductivity at 300 K", "their mean participation ratio at Γ", "per cent of the infrared intensity at Γ, by the Born charges of every cell"], "by_wavenumber_per_cm": {"0 to 100": [8.3, 0.764, 25.4, 0.4, 0.2], "100 to 200": [13.8, 0.579, 31.3, 0.46, 1.1], "200 to 300": [14.2, 0.385, 19.9, 0.42, 3.7], "300 to 400": [12.7, 0.262, 10.8, 0.4, 6.4], "400 to 500": [9.8, 0.2, 5.5, 0.35, 7.4], "500 to 600": [6.4, 0.128, 1.9, 0.24, 4.3], "600 to 700": [6.2, 0.109, 1.3, 0.19, 5.0], "700 to 800": [5.7, 0.126, 1.1, 0.18, 7.2], "800 to 900": [5.2, 0.108, 0.7, 0.12, 12.1], "900 to 1000": [5.7, 0.133, 0.7, 0.13, 21.6], "1000 to 1100": [7.0, 0.207, 1.0, 0.17, 21.0], "1100 to 1200": [4.3, 0.222, 0.5, 0.12, 8.3], "1200 to 1300": [0.8, 0.11, 0.0, 0.04, 1.7]}}, "dielectric_response": {"method": "Perturbation theory in r²SCAN+rVV10 by our DFT code, on a shifted 2×2×2 mesh, with the ions' part from the harmonic modes at Γ. One soft mode can dominate that part in a cell, so these are medians over every cell.", "known_error": "These weren't themselves checked against measurements. In 356 oxide cells both constants were a median 2% above those of a method in VASP, whose static constant erred by about 25% against measured oxides. That one was 1.6 to 1.8 times too high for five of nine films with much La or Zr, and only 0.4 to 0.6 of the four highest measured constants, those of Nb₂O₅, SrTa₂O₆, LaLuO₃ and a bismuth borate.", "electronic_dielectric_constant": 2.5, "static_dielectric_constant": 5.33, "mean_born_charges_e": {"Ge": 3.28, "O": -1.72, "Si": 3.32, "Zr": 4.33}}, "run_times": ["r²SCAN+rVV10 relaxation, perturbation theory with a field and Allen–Feldman sums in our DFT code, 6 runs (99 to 102 atoms): 499 to 698 s each on 16 vCPUs (AMD EPYC)."]}